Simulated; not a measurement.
{"material": "amorphous Si₀.₉Ta₀.₁O₁.₄₉N₀.₃₇ on GaN", "family": "amorphous insulators on GaN and silicon carbide", "design": {"channel": "GaN", "host": "Si", "guest": "Ta", "share": 0.1, "nitrogen": 0.2}, "what": "one cell of amorphous Si₀.₉Ta₀.₁O₁.₄₉N₀.₃₇", "formula": "Ta4N14O61Si36", "method": "Quenched from the melt with the learned potential PET-MAD, which also gave the vibrations, and relaxed with its cell in r²SCAN (our DFT code). The gap with vibrations is from one snapshot, so its difference from the gap at rest is noisy. A gap is at Γ. It passes over one filled level for every 20 anions, and up to as many empty ones that are spread over fewer than ten atoms. The optical permittivity is from r²SCAN in VASP.", "check_against_measurements": {"summary": "Barriers for holes were compared with 18 photoemission values from three groups, mostly of simple oxides on GaN. A change of insulator within one group's values was 0.63 eV off, against 1.03 eV for predicting no change, but among the metal oxides alone it was hardly better than predicting no change. Barriers for electrons failed the same check (1.6 eV off, no better than no change), and oxynitrides, the interface's own dipole and the other properties are unchecked.", "properties": {"barrier for holes": {"bar": "missed, with an error in a change of 0.63 eV, where 0.5 was allowed and predicting no change gives 1.03", "least_change_taken_as_resolved": "0.65 eV"}}, "failed": {"barrier for electrons": "an error in a change of 1.63 eV, against a bar of 0.50 and 1.60 for predicting no change"}}, "known_limit": "Against 12 measured cases on GaN and SiC, ten of this method's conduction edges were within about 0.8 eV, as often high as low. MgO's was about 3 eV too low, and that of an oxide of Al and Ti 1.5 eV too high. So a change in the barrier for electrons between insulators was no better than predicting none.", "caveats": ["By our own rule, a cell is partly crystallised if its cations' strongest Bragg peak is over half a perfect crystal's. Glassy ones have 0.15 to 0.4 of it, and some lie between.", "The hybrid's gaps of these glasses can miss those of real films by about 2 eV either way. Silica's is 9.9 eV against a measured 8.9 (Afanas'ev and Stesmans, 2000), and MgO's barriers on GaN are 2.3 eV for holes and 0.1 for electrons, against a measured 1.2 and 2.8 (Supardan and colleagues, 2019)."], "quench_ps": 13.8, "partly_crystallised": false, "density_g_cm3": 2.93, "optical_permittivity_zz": 2.61, "gap_ev": {"r2scan": 4.74, "hse06": 5.72, "dielectric_dependent_pbe0": 7.687, "dielectric_dependent_pbe0_with_vibrations": 7.504}, "cations": {"Si": {"anions_around": 3.944, "median_bond_angstrom": 1.629}, "Ta": {"anions_around": 5.25, "median_bond_angstrom": 1.916}}, "largest_force_left_ev_angstrom": 0.036, "structure_from_learned_potential": {"lattice_angstrom": [[11.84, 0.0, 0.0], [0.0, 11.84, 0.0], [0.0, 0.0, 11.84]], "sites_fractional": [["N", 0.3402, 0.1119, 0.9296], ["Si", 0.1712, 0.1285, 0.1879], ["Si", 0.0143, 0.2864, 0.8493], ["O", 0.4128, 0.917, 0.2325], ["O", 0.9786, 0.6837, 0.4652], ["N", 0.7541, 0.3168, 0.3851], ["O", 0.3445, 0.0416, 0.4016], ["Si", 0.6197, 0.2232, 0.8278], ["O", 0.3814, 0.937, 0.7788], ["O", 0.8254, 0.8554, 0.4458], ["N", 0.7226, 0.0199, 0.6302], ["O", 0.908, 0.2254, 0.912], ["O", 0.45, 0.4918, 0.6732], ["O", 0.6475, 0.5557, 0.7212], ["O", 0.5129, 0.4437, 0.2874], ["Si", 0.4966, 0.748, 0.4647], ["O", 0.2315, 0.7612, 0.6879], ["O", 0.1398, 0.1704, 0.061], ["O", 0.388, 0.4848, 0.8899], ["Ta", 0.3974, 0.0042, 0.0933], ["Si", 0.8516, 0.4188, 0.3446], ["Si", 0.9149, 0.7727, 0.3791], ["Si", 0.775, 0.1859, 0.3207], ["O", 0.5187, 0.1941, 0.3102], ["Si", 0.8173, 0.1244, 0.9331], ["O", 0.5329, 0.0914, 0.1121], ["Si", 0.3881, 0.0778, 0.798], ["Si", 0.6729, 0.4743, 0.8311], ["Si", 0.4408, 0.4139, 0.7853], ["O", 0.0991, 0.0165, 0.2152], ["N", 0.7782, 0.6277, 0.0713], ["O", 0.9956, 0.6201, 0.9897], ["O", 0.025, 0.2455, 0.4922], ["O", 0.0474, 0.9485, 0.9513], ["N", 0.573, 0.3625, 0.8276], ["Si", 0.3079, 0.4515, 0.9974], ["O", 0.6431, 0.8981, 0.8054], ["O", 0.0275, 0.4671, 0.5581], ["O", 0.0076, 0.7681, 0.7449], ["Si", 0.7594, 0.9411, 0.7462], ["O", 0.3542, 0.2457, 0.5265], ["Si", 0.674, 0.3471, 0.5065], ["N", 0.1125, 0.8021, 0.1231], ["O", 0.3013, 0.1196, 0.697], ["Si", 0.8764, 0.6864, 0.9834], ["N", 0.4793, 0.8992, 0.9978], ["N", 0.5304, 0.127, 0.7612], ["O", 0.8795, 0.6114, 0.6445], ["Si", 0.938, 0.5682, 0.5283], ["Si", 0.342, 0.9132, 0.3504], ["Si", 0.6623, 0.5796, 0.9982], ["Si", 0.2261, 0.1983, 0.9567], ["O", 0.3906, 0.8302, 0.4494], ["O", 0.4783, 0.6411, 0.3816], ["O", 0.6004, 0.6936, 0.9581], ["Si", 0.1495, 0.8677, 0.002], ["O", 0.2768, 0.3215, 0.9867], ["Si", 0.016, 0.2448, 0.3547], ["Si", 0.9126, 0.9472, 0.9635], ["O", 0.7753, 0.3726, 0.598], ["O", 0.1171, 0.5904, 0.8046], ["O", 0.2182, 0.866, 0.3239], ["O", 0.2528, 0.9433, 0.0453], ["N", 0.1984, 0.7987, 0.8843], ["O", 0.1748, 0.3129, 0.6347], ["Si", 0.6035, 0.1137, 0.6272], ["Si", 0.5574, 0.5545, 0.6156], ["O", 0.7112, 0.1941, 0.1999], ["O", 0.3062, 0.1172, 0.1839], ["O", 0.8586, 0.7021, 0.2751], ["O", 0.8105, 0.8248, 0.6917], ["O", 0.8266, 0.478, 0.2249], ["Ta", 0.5334, 0.8147, 0.8848], ["O", 0.9786, 0.3732, 0.3266], ["Si", 0.8206, 0.3243, 0.7155], ["O", 0.5231, 0.6847, 0.5854], ["Si", 0.0464, 0.334, 0.5957], ["O", 0.1957, 0.528, 0.0023], ["O", 0.5884, 0.5163, 0.0916], ["Ta", 0.6963, 0.9506, 0.4792], ["O", 0.6884, 0.1764, 0.9402], ["O", 0.4143, 0.7335, 0.8123], ["O", 0.8475, 0.5156, 0.4409], ["O", 0.0321, 0.4103, 0.9065], ["N", 0.5938, 0.2358, 0.547], ["Si", 0.3094, 0.8179, 0.7902], ["O", 0.6076, 0.8236, 0.4376], ["N", 0.5384, 0.0296, 0.5249], ["Si", 0.1097, 0.8823, 0.2416], ["O", 0.3581, 0.3142, 0.7498], ["Si", 0.083, 0.5351, 0.9267], ["O", 0.004, 0.8555, 0.3232], ["O", 0.3757, 0.4715, 0.1137], ["O", 0.5318, 0.3072, 0.1172], ["O", 0.9105, 0.1663, 0.3137], ["O", 0.1298, 0.2159, 0.2877], ["Si", 0.7813, 0.6069, 0.2159], ["Si", 0.2933, 0.2482, 0.6493], ["Si", 0.5693, 0.5411, 0.3643], ["Si", 0.5748, 0.1962, 0.1829], ["O", 0.1323, 0.2176, 0.8539], ["Si", 0.1317, 0.7246, 0.7784], ["O", 0.7956, 0.4159, 0.8154], ["N", 0.8413, 0.0049, 0.8463], ["O", 0.7272, 0.0706, 0.3807], ["O", 0.8337, 0.6702, 0.8521], ["O", 0.8624, 0.0507, 0.043], ["O", 0.6674, 0.6044, 0.2921], ["Ta", 0.4564, 0.1479, 0.4484], ["Si", 0.4999, 0.434, 0.1523], ["O", 0.8778, 0.8215, 0.004], ["N", 0.6034, 0.4808, 0.4945], ["Si", 0.8816, 0.7161, 0.7313], ["N", 0.963, 0.302, 0.7117], ["O", 0.7331, 0.2191, 0.7424]]}, "structure_after_r2scan": {"lattice_angstrom": [[11.908, 0.094, 0.246], [0.094, 11.764, 0.033], [0.246, 0.033, 11.765]], "sites_fractional": [["N", 0.3309, 0.0993, 0.9308], ["Si", 0.1701, 0.1348, 0.1896], ["Si", 0.0098, 0.2864, 0.8499], ["O", 0.4068, 0.9207, 0.2328], ["O", 0.9817, 0.6771, 0.4514], ["N", 0.7545, 0.3183, 0.3826], ["O", 0.35, 0.0495, 0.4082], ["Si", 0.6165, 0.2217, 0.829], ["O", 0.3862, 0.9343, 0.7673], ["O", 0.8337, 0.8551, 0.4375], ["N", 0.7264, 0.0185, 0.6275], ["O", 0.9038, 0.2248, 0.9161], ["O", 0.4475, 0.4989, 0.6804], ["O", 0.6455, 0.5563, 0.7219], ["O", 0.5043, 0.4428, 0.2929], ["Si", 0.5025, 0.7515, 0.4655], ["O", 0.2413, 0.7551, 0.6796], ["O", 0.1329, 0.1649, 0.0622], ["O", 0.3831, 0.4844, 0.8991], ["Ta", 0.4031, 0.0109, 0.0937], ["Si", 0.8509, 0.4212, 0.3436], ["Si", 0.9163, 0.7654, 0.3672], ["Si", 0.779, 0.1882, 0.3163], ["O", 0.5247, 0.1918, 0.3102], ["Si", 0.8117, 0.1252, 0.9348], ["O", 0.5381, 0.0888, 0.1126], ["Si", 0.3889, 0.075, 0.7967], ["Si", 0.666, 0.4729, 0.8325], ["Si", 0.436, 0.4153, 0.7898], ["O", 0.1014, 0.0237, 0.2311], ["N", 0.7704, 0.6224, 0.0678], ["O", 0.9955, 0.625, 0.9928], ["O", 0.0241, 0.2419, 0.4919], ["O", 0.0384, 0.945, 0.9581], ["N", 0.5672, 0.3614, 0.8274], ["Si", 0.3009, 0.4449, 0.0057], ["O", 0.6446, 0.8991, 0.8051], ["O", 0.027, 0.4633, 0.5519], ["O", 0.0151, 0.7634, 0.7381], ["Si", 0.7622, 0.9419, 0.7447], ["O", 0.3617, 0.256, 0.5292], ["Si", 0.6748, 0.3474, 0.5084], ["N", 0.1691, 0.8281, 0.1246], ["O", 0.3054, 0.1223, 0.6975], ["Si", 0.8713, 0.6828, 0.9822], ["N", 0.4628, 0.8995, 0.9908], ["N", 0.5304, 0.1249, 0.7642], ["O", 0.8835, 0.6121, 0.6404], ["Si", 0.9383, 0.5649, 0.5214], ["Si", 0.3451, 0.9207, 0.3596], ["Si", 0.653, 0.5801, 0.9992], ["Si", 0.22, 0.1942, 0.9553], ["O", 0.397, 0.8365, 0.4546], ["O", 0.478, 0.6438, 0.3862], ["O", 0.5988, 0.6993, 0.9577], ["Si", 0.1481, 0.8724, 0.9879], ["O", 0.2721, 0.3151, 0.9873], ["Si", 0.016, 0.2499, 0.3544], ["Si", 0.9019, 0.9451, 0.9658], ["O", 0.7757, 0.3703, 0.5972], ["O", 0.1269, 0.5898, 0.8093], ["O", 0.218, 0.8776, 0.347], ["O", 0.2402, 0.9339, 0.0653], ["N", 0.2002, 0.8052, 0.873], ["O", 0.173, 0.3106, 0.6329], ["Si", 0.6067, 0.1115, 0.6279], ["Si", 0.5568, 0.557, 0.6188], ["O", 0.7167, 0.1941, 0.1954], ["O", 0.3044, 0.1215, 0.179], ["O", 0.8525, 0.6999, 0.2678], ["O", 0.8186, 0.826, 0.691], ["O", 0.8313, 0.4764, 0.2205], ["Ta", 0.5303, 0.815, 0.8791], ["O", 0.98, 0.3796, 0.3295], ["Si", 0.8184, 0.3221, 0.7151], ["O", 0.5278, 0.6897, 0.5874], ["Si", 0.0461, 0.3308, 0.5943], ["O", 0.1869, 0.5212, 0.0116], ["O", 0.5699, 0.5237, 0.0928], ["Ta", 0.7013, 0.9495, 0.4763], ["O", 0.6826, 0.1772, 0.943], ["O", 0.4178, 0.7293, 0.8079], ["O", 0.8429, 0.5178, 0.4409], ["O", 0.0269, 0.4119, 0.9057], ["N", 0.5971, 0.2347, 0.5488], ["Si", 0.3161, 0.815, 0.7781], ["O", 0.6143, 0.8235, 0.4311], ["N", 0.5434, 0.0284, 0.5267], ["Si", 0.1242, 0.8913, 0.2535], ["O", 0.3507, 0.3198, 0.7536], ["Si", 0.082, 0.5332, 0.9301], ["O", 0.0108, 0.8346, 0.2973], ["O", 0.3636, 0.4573, 0.1239], ["O", 0.536, 0.3081, 0.1182], ["O", 0.9151, 0.1725, 0.3072], ["O", 0.1332, 0.2276, 0.2859], ["Si", 0.7779, 0.603, 0.2123], ["Si", 0.2942, 0.2528, 0.6514], ["Si", 0.5646, 0.5378, 0.3672], ["Si", 0.5815, 0.1959, 0.1816], ["O", 0.1283, 0.216, 0.8545], ["Si", 0.1384, 0.7222, 0.7716], ["O", 0.7891, 0.413, 0.8165], ["N", 0.8388, 0.0041, 0.8472], ["O", 0.7336, 0.0715, 0.3777], ["O", 0.8391, 0.6684, 0.8499], ["O", 0.8511, 0.049, 0.0457], ["O", 0.6636, 0.5962, 0.2896], ["Ta", 0.4635, 0.1517, 0.4535], ["Si", 0.4913, 0.4326, 0.1574], ["O", 0.8717, 0.8182, 0.0074], ["N", 0.6017, 0.4805, 0.4972], ["Si", 0.8885, 0.7154, 0.7279], ["N", 0.9609, 0.2998, 0.7125], ["O", 0.7328, 0.2154, 0.7434]]}, "run_times": ["r²SCAN and HSE06 on the channel's crystal in our DFT code (4 atoms): 11 s on 16 vCPUs (Intel Xeon).", "melt, quench and vibrations of the glass with PET-MAD, 6 runs (115 atoms): 1,166 to 3,035 s each on 4 vCPUs (AMD EPYC, Intel Xeon).", "r²SCAN relaxation of the glass in our DFT code, 6 runs (115 atoms): 168 to 322 s each on 16 vCPUs (Intel Xeon).", "levels of the glass in our DFT code, once with HSE06 and twice with dielectric-dependent PBE0, 6 runs (115 atoms): 246 to 887 s each on 16 vCPUs (Intel Xeon).", "melt and quench of the insulator on the channel with PET-MAD, 10 runs (299 atoms): 1,295 to 3,279 s each on 16 vCPUs (AMD EPYC).", "r²SCAN relaxation of the stack in our DFT code, 10 runs (389 atoms): 381 to 1,177 s each on 16 vCPUs (Intel Xeon)."]}